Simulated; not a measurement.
{"formula": "LiNO3", "space_group": "R-3c", "property": "relaxed structure and formation energy", "method": {"name": "r²SCAN", "program": "dft", "known_error": "On oxides and halides in our tests, it missed measured formation enthalpies by 0.07 eV per atom and volumes by 1% on average. Its competing phases and elements may have used any of our builds. Put on one zero, their energies agreed within 0.13 meV per atom in nine of ten, but about one magnetic run in fifty ended in another state."}, "notes": ["A learned potential took the relaxation's first steps, and DFT finished it. No distortion of lower symmetry was looked for, except any that an order of spins or orbitals brings, so the crystal may be unstable against one.", "The hull is built from a list of measured and predicted phases of these elements, in the same method. Most of those were relaxed by a learned potential and then loosely by DFT, which in a few left the potential's cell as it was.", "The formation energy is relative to bcc Li, N₂ molecules and O₂ molecules.", "The gap in r²SCAN is typically 20 to 30% too narrow, by our tests."], "values": {"formation_energy_eV_per_atom": -1.028, "energy_above_hull_meV_per_atom": 0, "cohesive_energy_eV_per_atom": 4.01, "band_gap_eV": 3.67, "gap_is_direct": false, "least_direct_gap_eV": 4.03, "density_g_per_cm3": 2.42, "volume_Å3_per_atom": 9.44, "magnetic_order": "none", "dimensions_of_bonding": 3, "is_polar": false, "nearest_neighbours_Å": {"N–O": 1.25, "Li–O": 2.14}, "neighbours": {"Li": "6 O at 2.14 Å [LiO₆ octahedron]", "N": "3 O at 1.25 Å", "O": "1 N at 1.25 Å and 2 Li at 2.14 Å"}, "shortest_distances_of_other_pairs_Å": {"Li–Li": 3.67}, "lowest_mixture_of_other_formulas": [{"formula": "LiNO2", "space_group": "P2_1/c", "share_of_atoms": 0.8, "formation_energy_eV_per_atom": -0.943, "structure_is_by_analogy": true}, {"formula": "O2", "space_group": "C2/m", "share_of_atoms": 0.2, "formation_energy_eV_per_atom": -0.028, "structure_is_from": "the Materials Project"}], "energy_above_that_mixture_meV_per_atom": -268}, "measured": ["The measured enthalpy of formation is −1.001 eV per atom, at 298 K, from a table of recommended values, taken here to be of the form with space group R-3c (assessed by Wagman et al., NBS Technical Note 270-8, 1981).", "The measured melting point is 526 K (quoted by Stern, Journal of Physical and Chemical Reference Data, 1972).", "The measured highest Raman-active phonon that isn't an LO mode is 1385 cm⁻¹, by polarised Raman spectroscopy, on a single crystal (Miller et al., The Journal of Chemical Physics, 1969).", "The measured refractive index is 1.429, for light polarised along c, on a powder (Swanson et al., NBS Circular 539, 1957).", "The measured refractive index is 1.729, for light polarised in the basal plane, on a powder (Swanson et al., NBS Circular 539, 1957).", "The measured heat of fusion is 4.86 ± 0.28 kJ per mole of atoms, by differential scanning calorimetry, on a powder (Cordaro et al., SAND 2011-5576C, 2011).", "A measured enthalpy of formation is usually for about 298 K, and from the elements in their standard states. It includes zero-point motion and the heat that the compound and its elements take up from 0 K, which a calculated formation energy leaves out.", "Measured: density 2.4 g/cm³ (298 K).", "Measured: density 2.38 g/cm³ (given as specific gravity).", "Measured: formation enthalpy -1.001 eV/atom (298 K).", "Measured: formation enthalpy -115.47 kcal/mol (298 K).", "Measured: formation enthalpy -483.1 kJ/mol (298 K)."], "structure": {"cell": {"a": 4.676, "c": 14.959}, "sites": [["Li", "6b", 0, 0, 0], ["N", "6a", 0, 0, 0.25], ["O", "18e", 0.2675, 0, 0.25]], "relaxed_in": "r²SCAN", "before_relaxation": {"source": "a calculated one from the Materials Project", "space_group": "R-3c", "cell": {"a": 4.655, "c": 14.836}, "sites": [["Li", "6b", 0, 0, 0], ["N", "6a", 0, 0, 0.25], ["O", "18e", 0.2702, 0, 0.25]]}}, "notes_on_the_results": {"notes": ["Through its 6 O, Li shares corners with 6 Li (Li–O–Li 119°) and 6 N. Through its 3 O, N shares corners with 6 Li.", "Learned potentials relaxed some other structures of this formula and put them higher, and DFT didn't calculate them. The nearest are in space groups Pnma and Pmmn, and are estimated to lie about 125 and 170 meV per atom higher.", "The relaxed crystal is itself among the listed phases, one from the Materials Project, and the Materials Project or the COD lists a sample in its space group.", "No moments survive from a start with parallel spins.", "The band gap is indirect, from a point near k = (0.24, 0.38, 1) to a point near k = (0, 0, 0.69). The least direct gap lies at the zone-boundary point k = (0, 0.5, 1). Here k is in the reciprocal axes of the conventional cell."]}, "run_times": {"relaxation_and_ground_state": ["r²SCAN single point, 2 runs (10 atoms): 4 s (108 k-points, spin-polarised) and 4 s (448 k-points) on 4 vCPUs (AMD EPYC).", "r²SCAN relaxation (10 atoms, 108 k-points, 5 steps): 4 s on 4 vCPUs (AMD EPYC).", "r²SCAN single point with band energies, 3 runs (10 atoms, 108 k-points): from 4 s (bands at 57 k-points) to 5 s (bands at 92 k-points) on 4 vCPUs (AMD EPYC), summing to 13 s.", "Together these used 1.7 vCPU-minutes."]}}